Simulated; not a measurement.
{"formula": "Ba4LuMn3O12", "space_group": "R-3m", "property": "magnetocrystalline anisotropy and orbital moments", "method": {"name": "r²SCAN with spin–orbit coupling, by second variation with a local stand-in for r²SCAN's exchange–correlation kernel in the spins' response", "program": "dft", "known_error": "On 20 ferromagnetic metals in our tests, given their measured structures and orders, it had the measured easy direction for 15 and the anisotropy constant within a factor of two for 10, but another order can reverse its sign."}, "notes": ["These values belong to the calculated collinear order, which may well not be the real one, and another order would have others.", "The finest k-mesh has 1,568 points, with 153 empty bands and a smearing of 0.1 eV.", "In the calculated order, spins are opposed in all of the Mn1–Mn2 pairs at 2.53 Å. An element's sites are numbered as they come in the structure. The real crystal's pattern can be another.", "The remaining notes are on the crystal's structure and ground state.", "r²SCAN+U can choose the wrong magnetic order, or give one to a crystal that really has none."], "caution": "The crystal's structure or ground state is in some doubt; see the notes after the results.", "values": {"anisotropy_constant_MJ_per_m3": null}, "structure": {"cell": {"a": 5.785, "c": 28.282}, "sites": [["Ba", "6c", 0, 0, 0.1297], ["Ba", "6c", 0, 0, 0.2845], ["Lu", "3a", 0, 0, 0], ["Mn", "3b", 0, 0, 0.5], ["Mn", "6c", 0, 0, 0.4107], ["O", "18h", 0.1463, 0.8537, 0.4575], ["O", "18h", 0.157, 0.843, 0.6229]], "relaxed_in": "r²SCAN+U (U = 1.7 eV on Mn)", "starting_structure": "a guess, made by putting other elements into another crystal's structure, and relaxing or resizing it with learned potentials"}, "ground_state": {"method": "r²SCAN+U", "program": "dft", "energy_above_hull_meV_per_atom": 1, "magnetic_order": "ferrimagnetic", "kind_of_order_is_decided_in_this_method": false}, "notes_on_the_results": {"notes": ["None of the figures below is given as a value, since it is an oxide or a halide that comes out as a metal, which is often false and then spoils the anisotropy.", "Spin–orbit coupling is added to the collinear state by second variation. In r²SCAN the spin moments within atomic spheres are Mn1 −2.42, Mn2 2.24, O1 −0.04 μB. This calculation leaves out the U, so its moments and gap differ from the ground state's. The net spin moment gives μ₀M = 0.09 T.", "The spins come out lying in the plane at right angles to c. Along c they cost 0.069 meV per magnetic atom more, so K = −0.121 MJ/m³, to within about 0.081 from the k-points and their smearing.", "Orbital moments within atomic spheres, in second variation, with the spins along c and then along a, and positive where parallel to the atom's spin: Lu 0.051 and 0.038; Mn1 −0.012 and −0.015; Mn2 −0.025 and −0.028 μB.", "The remaining notes are on the crystal's structure and ground state.", "The magnetic order is undecided, since the lowest states are too close to rank with confidence.", "The ground state's Fermi level lies about 0.3 eV below a gap of about 2.4 eV, with 1 hole between them for every 20 atoms. A functional without exact exchange, or a high symmetry, can spread out a carrier that the real crystal traps.", "The crystal comes out as a metal with its U, which suits insulators: a U favours moments, and an order of charges or orbitals that would open a gap can be missed."]}, "run_times": {"this_property": ["r²SCAN single point with force-theorem magnetic anisotropy, 2 runs (20 atoms, 196 k-points, spin-polarised): 29 s and 84 s (1,568-point k-mesh for the non-self-consistent bands) on 16 vCPUs (AMD EPYC).", "pymatgen, Ewald sums of magnetic dipoles: 1 s on 4 vCPUs (Intel Xeon).", "Together these used 30 vCPU-minutes."]}}